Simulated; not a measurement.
{"formula": "Ag2HgSiSe3S", "space_group": "Cm", "property": "lattice thermal conductivity", "of": {"temperature_K": 300}, "method": {"name": "the phonons' Boltzmann equation with three-phonon, four-phonon and isotope scattering, and wave-like tunnelling between branches, on forces from r²SCAN+rVV10", "program": "The DFT code, phono3py 4.13 and FourPhonon 1.3, with our own scripts for the force constants", "known_error": "In our tests near 300 K, some in PBEsol, crystals that were too anharmonic for this method or had imaginary modes came out at 0.3 to 4 times the measured value."}, "notes": ["Se and S are ordered here on sites with like surroundings, over which a real sample may mix them at random. The conductivity is the ordered model's. Scattering by disorder is left out, so the disordered alloy's may be several times lower, above all where it mixes unlike masses.", "An element's sites are numbered in the order in which the structure lists them.", "Wavevectors q are in the reciprocal axes of the conventional cell.", "The values leave out spin–orbit coupling.", "The remaining notes are on the crystal's structure and ground state.", "r²SCAN+rVV10 puts Cu's and Ag's filled d levels too high, so such a compound's gap is typically 0.6 to 1.1 eV too narrow, and can close."], "caution": "Some of these results are doubtful; see the notes after them.", "structure": {"cell": {"a": 8.233, "b": 8.092, "c": 7.083, "beta": 124.71}, "sites": [["Ag", "4b", 0, 0.2216, 0], ["Hg", "2a", 0.5828, 0, 0.5001], ["Si", "2a", 1.0372, 0, 0.4786], ["Se", "2a", 0.6978, 0, 0.2221], ["Se", "4b", 0.1248, 0.2211, 0.7218], ["S", "2a", 0.1646, 0, 0.2918]], "relaxed_in": "r²SCAN+rVV10", "starting_structure": "a calculated one from the Open Quantum Materials Database"}, "values": {"conductivity_W_per_m_K": null}, "ground_state": {"method": "r²SCAN+rVV10", "program": "dft", "energy_above_hull_meV_per_atom": 42, "magnetic_order": "none"}, "notes_on_the_results": {"notes": ["The conductivity isn't settled, since at 300 K the calculated widths of its phonons are on average 39.5% of their frequencies, counting none as over 100%, and we trust this perturbation theory only up to 8%. Without four-phonon scattering, whose calculated rates are unsure once they are so high, the mean width would be 23.4%. The fitted force constants give no imaginary phonon.", "The solution itself came to 0.36 W/(m K), as a mean over directions. That and the figures below may be far off, and count as no values. In our tests, crystals that were too anharmonic mostly came out at 0.4 to 0.9 times their measured conductivities, but CuI at 4 times. The force constants were fitted to the forces in 178 randomly displaced supercells, with Born charges found by perturbation theory with r²SCAN.", "By direction, the solution came to 0.31 W/(m K) along a, 0.41 along b and 0.33 along c, and its principal values are 0.31, 0.37 and 0.41. The lowest lies 19° from a.", "The heat capacity is 1.59 MJ/(m³ K). In displacements as large as classical thermal motion's, the cubic forces are 23% of the harmonic ones. The strongest bonds set that figure, which says little of a loosely held atom. Over all the modes, most of which carry little heat, the phonons' widths are on average 39.5% of their frequencies, and would be 23.4% without four-phonon scattering. Four-phonon collisions make 35% of the scattering of those that carry the heat.", "Half of the heat is carried by phonons below 46 cm⁻¹, and nine tenths below 265, in a spectrum that reaches 528 and whose widest gap runs from 399 to 508. Half is carried by free paths of over 0.23 nm, in modes that hold 6.7% of the heat capacity. Half is carried by phonons that are faster than 0.73 km/s, and half by those that live longer than 0.32 ps. These medians follow whichever modes still carry the heat, so more scattering can raise them.", "By frequency, in steps of 50 cm⁻¹ from zero, the shares of the heat are 53, 21, 9, 6, 0, 0, 0 and 5%, with 5% above 400. By branch, counted from the lowest at each wavevector, the first 6 carry 6, 16, 9, 9, 6 and 8%, and the other 18 together 47%.", "These are the 8 modes with the largest shares of the heat on this mesh of 1,458 wavevectors, each with its number of equivalent wavevectors, its frequency, speed and lifetime, and their joint share: branch 2 at q = (1/9, 0, 0), ×2, 7 cm⁻¹, 1.7 km/s, 3.2 ps, 1.8%; branch 2 at q = (0, 0, 1/9), ×2, 10 cm⁻¹, 1.4 km/s, 3.1 ps, 1.3%; branch 2 at q = (2/9, 0, 0), ×2, 13 cm⁻¹, 1.4 km/s, 4.3 ps, 1.1%; branch 4 at q = (1/9, 1/9, 0), ×4, 23 cm⁻¹, 2.6 km/s, 0.51 ps, 1.1%; branch 4 at q = (2/9, 1/9, −1/9), ×4, 30 cm⁻¹, 2.5 km/s, 0.64 ps, 1.0%; branch 4 at q = (2/9, 0, −1/9), ×2, 28 cm⁻¹, 2.8 km/s, 0.89 ps, 1.0%; branch 2 at q = (0, 1/9, 1/9), ×4, 11 cm⁻¹, 1.3 km/s, 1.5 ps, 0.8%; branch 4 at q = (1/9, 0, 0), ×2, 19 cm⁻¹, 3.2 km/s, 0.35 ps, 0.7%. The modes nearest Γ also stand for the longer waves that the mesh misses, so their shares, and those of the lowest frequencies, depend on the mesh. The four-phonon rates are sampled at random, so the lifetime and share of a mode that is scattered mostly that way can be far off.", "It would be 7% higher without four-phonon scattering, the same with one isotope of each element, and the same by relaxation times. Tunnelling between modes gives 92% of it, or 0.33 W/(m K), which is left out of the shares of the heat above. In grains of 100 nm, whose walls scatter every phonon, it is 0.36 W/(m K), or 100% as much. Of the heat in those grains, tunnelling aside, half is carried below 46 cm⁻¹ and nine tenths below 266, and the lowest three branches carry 30%. With the bulk crystal's tunnelling, the conductivity within such a grain is 0.31 W/(m K) along a, 0.41 along b and 0.33 along c. Tunnelling isn't calculated again for the mean values without four-phonon scattering, with one isotope of each element and in grains, but is held at 0.33 W/(m K).", "By the fitted force constants, the lowest optical mode at Γ is 12 cm⁻¹, moving the atoms mostly along b, with 47% of its kinetic energy on Ag, 35% on Hg and 17% on Se; and the lowest mode of the waves that double the cell, at q = (1/2, 1/2, 0), is 3 cm⁻¹, with 70% of its kinetic energy on Ag and 20% on Se (14% on Se1). Under 40 cm⁻¹ the fit can be off by tens of cm⁻¹, and can hide a weak instability.", "At 300 K its phonons are strongly damped. Heat then also shifts their frequencies, which is left out, and can change the value by a third or more.", "In its harmonic spectrum, by frozen waves, a mode at Γ or on the zone's boundary is too soft, beside the calculation's noise, to be sure of its frequency or that it's real.", "The remaining notes are on the crystal's structure and ground state.", "The crystal's relaxation moved far from the starting structure."]}, "run_times": {"this_property": ["Drawing of randomly displaced supercells: 1 s on 4 vCPUs (AMD EPYC).", "r²SCAN+rVV10 single point, 142 runs: from 9 s (32 atoms, 9 k-points) to 25 s (40 atoms, 12 k-points) on 16 vCPUs (AMD EPYC), summing to 35 min.", "r²SCAN+rVV10 single point, 40 runs (24 atoms): from 17 s (9 k-points) to 29 s (12 k-points) on 4 vCPUs (AMD EPYC), summing to 15 min.", "r²SCAN DFPT permittivity and Born charges with their ground state (8 atoms, 200 k-points, further k-points of its own for the field's response): 2.5 min on 16 vCPUs (Intel Xeon).", "phono3py and FourPhonon, phonon Boltzmann transport with three-phonon scattering and randomly sampled four-phonon processes, after a fit of force constants to given forces (8 atoms, 1,458 three-phonon q-points): 5.5 min on 16 vCPUs (AMD EPYC).", "Together these used 12 vCPU-hours."]}}